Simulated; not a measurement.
{"material": "amorphous Zn₆₂In₂₄Ga₁₄ oxide", "nominal_atomic_percent": {"Ga": 6.39, "In": 10.96, "O": 54.34, "Zn": 28.31}, "how_its_cells_were_made": "The learned potential PET-MAD-S 1.6 cooled 6 melts of about 102 atoms (starting temperature 2700 to 3800 K) at 59 to 83 K/ps, with its pressure corrected to DFT's, to 45% of their starting temperature, and then to 300 K in a few ps. VASP, in r²SCAN+rVV10 without spin, then relaxed each glass's atoms and volume at 0 K. Springs kept the hot anions from pairing. So fast a quench leaves more disorder than a real glass has, and the composition may really crystallise or unmix.", "cell": "Number 2 of 6. One cell's values scatter about the glass's.", "atoms_in_the_cell": {"Ga": 6, "In": 12, "O": 56, "Zn": 29}, "structure": {"method": "A learned potential's quench, last relaxed in r²SCAN+rVV10 by our DFT code.", "cubic_cell_side_angstrom": 10.739, "positions_angstrom": {"Ga": [[10.41, 0.09, 6.49], [4.22, 5.99, 7.3], [0.66, 0.29, 0.74], [8.76, 8.32, 6.36], [8.5, 5.31, 5.16], [1.63, 0.71, 4.03]], "In": [[5.09, 4.34, 9.91], [1.74, 5.13, 9.76], [6.1, 7.36, 0.64], [7.72, 4.38, 2.34], [2.58, 3.29, 2.65], [1.47, 7.84, 7.76], [10.33, 5.11, 7.38], [0.02, 5.43, 2.16], [5.32, 8.91, 7.9], [6.05, 7.05, 4.44], [0.79, 8.19, 4.58], [2.37, 3.24, 7.12]], "O": [[0.69, 3.76, 8.51], [5.98, 2.14, 5.7], [3.43, 0.41, 10.05], [8.6, 10.44, 6.58], [6.6, 0.88, 0.67], [0.73, 0.92, 7.7], [2.72, 6.24, 8.34], [8.68, 1.82, 8.85], [9.46, 4.21, 0.98], [5.53, 5.84, 8.55], [4.9, 7.42, 6.36], [5.1, 10.1, 5.97], [7.76, 8.31, 4.74], [1.0, 9.5, 10.58], [10.02, 7.19, 1.19], [9.02, 3.73, 6.04], [9.01, 5.77, 3.45], [6.49, 6.17, 2.48], [8.93, 9.61, 9.9], [3.02, 9.13, 8.21], [2.72, 8.32, 1.47], [7.43, 8.21, 7.62], [0.84, 1.97, 0.0], [9.49, 6.57, 6.12], [5.06, 8.74, 10.12], [3.48, 1.51, 7.04], [2.27, 9.78, 4.51], [3.98, 2.92, 1.17], [4.75, 8.37, 3.56], [6.82, 3.91, 0.4], [7.29, 8.81, 1.75], [5.96, 3.32, 3.17], [6.16, 2.95, 8.64], [10.67, 8.94, 6.47], [6.68, 5.3, 5.34], [6.15, 0.04, 8.47], [7.53, 0.23, 3.81], [7.75, 6.75, 10.27], [0.57, 3.41, 2.97], [9.69, 0.6, 1.53], [4.52, 5.9, 0.59], [2.79, 2.08, 4.41], [1.0, 4.28, 5.83], [0.1, 6.7, 8.91], [10.67, 0.94, 4.8], [4.69, 0.35, 3.06], [8.77, 2.85, 3.38], [3.23, 3.61, 9.22], [1.3, 6.56, 3.38], [1.79, 5.09, 1.03], [3.81, 4.57, 6.18], [1.81, 0.49, 2.21], [10.28, 9.03, 3.18], [8.49, 4.88, 8.4], [3.54, 5.04, 3.4], [2.2, 7.31, 5.84]], "Zn": [[9.39, 0.02, 3.41], [8.72, 7.77, 2.73], [7.27, 2.22, 10.15], [10.56, 2.07, 9.08], [2.81, 2.17, 10.5], [7.83, 3.2, 7.59], [0.74, 8.39, 1.47], [5.03, 4.78, 2.13], [5.29, 3.9, 5.08], [3.33, 9.74, 2.62], [3.75, 8.71, 5.32], [8.14, 10.29, 0.74], [6.13, 9.79, 2.96], [2.96, 6.47, 1.98], [10.02, 2.5, 1.72], [5.36, 1.58, 7.56], [6.95, 10.19, 5.49], [8.11, 10.58, 8.52], [7.29, 2.09, 4.29], [9.47, 7.78, 10.1], [2.28, 5.52, 4.9], [2.56, 0.27, 8.2], [5.32, 10.73, 10.27], [8.43, 4.92, 10.3], [4.37, 1.0, 5.06], [5.39, 1.79, 1.97], [7.32, 6.45, 8.33], [10.4, 3.08, 4.71], [3.01, 9.14, 10.35]]}}, "density": {"method": "The volume that VASP's r²SCAN+rVV10 gave after the learned potential's quench.", "known_error": "It was 4% from the measured density (root mean square) in 45 oxide glasses and dense films.", "g_per_cm3": 6.15}, "thermal_conductivity": {"method": "Calculated by the harmonic theory of Allen and Feldman, in r²SCAN+rVV10 without spin, by our plane-wave PAW DFT code. That relaxed the cell's atoms again at its volume, to 0.003 eV/Å, and found its force constants by perturbation theory, at 500 eV and Γ. They were interpolated to 4×4×4 wavevectors, with the long-ranged forces of the Born charges. A mode's diffusivity sums its couplings to the others by the heat flux, and we gave that sum's delta function a Gaussian's standard deviation of 0.92 meV, which is four spacings of the lower half of the modes. The modes have Bose–Einstein statistics, and the structure is frozen at every temperature. Anharmonicity, the long free paths of sound waves, any electrons' heat and a film's interfaces are left out.", "known_error": "It usually reads low, and it failed its check on films. For about 55 bulk oxide glasses at room temperature, it gave a median 0.8 of the measured value, and 0.65 to 1.1 for eight in ten. About a quarter of those were measured as diffusivities, which we multiplied by our own heat capacities. For 19 oxide and nitride films the median was 0.8 too, but that range was 0.5 to 1.6, and it predicted the changes between one laboratory's films no better than assuming none. In–Zn and In–Ga–Zn oxides read 0.45 to 0.75, and no oxide of Hf or Zr could be checked. Other temperatures are nearly unchecked, and the cold values can be much lower still, as Si₃N₄'s was at 100 K.", "at_300_k_w_per_m_k": 0.82, "along_x_y_and_z_at_300_k_w_per_m_k": [0.899, 0.826, 0.733], "by_temperature_w_per_m_k": {"100 K": 0.482, "150 K": 0.622, "200 K": 0.715, "250 K": 0.777, "300 K": 0.82, "400 K": 0.87, "500 K": 0.897, "600 K": 0.913}}, "dielectric_response": {"method": "Perturbation theory in r²SCAN+rVV10 by our DFT code, on a shifted 2×2×2 mesh, with the ions' part from the harmonic modes at Γ. One soft mode can dominate that part in a cell.", "known_error": "These weren't themselves checked against measurements. In 356 oxide cells both constants were a median 2% above those of a method in VASP, whose static constant erred by about 25% against measured oxides. That one was 1.6 to 1.8 times too high for five of nine films with much La or Zr, and only 0.4 to 0.6 of the four highest measured constants, those of Nb₂O₅, SrTa₂O₆, LaLuO₃ and a bismuth borate.", "electronic_dielectric_constant": 4.41, "static_dielectric_constant": 13.7, "mean_born_charges_e": {"Ga": 2.85, "In": 3.21, "O": -2.1, "Zn": 2.15}}, "run_times": ["r²SCAN+rVV10 relaxation, perturbation theory with a field and Allen–Feldman sums in our DFT code (103 atoms): 775 s on 16 vCPUs (AMD EPYC)."]}